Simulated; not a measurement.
{"formula": "Mn2FeNi9", "space_group": "P4/mmm", "property": "relaxed structure and formation energy", "method": {"name": "r²SCAN", "program": "dft", "known_error": "On magnetic metals in our tests, it missed measured formation enthalpies by 0.08 eV per atom and volumes by 2% on average. Its competing phases and elements may have used any of our builds. Put on one zero, their energies agreed within 0.13 meV per atom in nine of ten, but about one magnetic run in fifty ended in another state."}, "notes": ["A learned potential took the relaxation's first steps, and DFT finished it. No distortion of lower symmetry was looked for, except any that an order of spins or orbitals brings, so the crystal may be unstable against one.", "The hull is built from a list of measured and predicted phases of these elements, in the same method. Most of those were relaxed by a learned potential and then loosely by DFT, which in a few left the potential's cell as it was.", "In our tests the cohesive energies of 22 transition metals missed by 0.4 eV per atom on average, and a compound carries its elements' errors in proportion.", "The states at the Fermi level are averaged over about 0.1 eV.", "A label such as Ni1 counts that element's sites, in the structure's order.", "Our list of phases has no other structure of this formula, so none was compared.", "r²SCAN puts the magnetic metals Cr, Fe and Co too low in energy beside many of their compounds, so one that has been made can seem unstable, most of all where that element is among its competing phases. In our tests, the formation energies of CoSb, Co₂P, Zr₂Co, HfCo₂, FeGe, FeSi and Cr₃Si lay about 0.1 to 0.2 eV per atom above measured ones, but those of Pt's alloys with Cr or Fe (CrPt₃, FePt, FePt₃ and Fe₃Pt) lay about as far below.", "r²SCAN can give a metal moments that are too large, or that the real one lacks, and can choose the wrong order."], "structure": {"cell": {"a": 3.538, "c": 10.598}, "sites": [["Mn", "2g", 0, 0, 0.3329], ["Fe", "1a", 0, 0, 0], ["Ni", "1c", 0.5, 0.5, 0], ["Ni", "2e", 0, 0.5, 0.5], ["Ni", "2h", 0.5, 0.5, 0.3314], ["Ni", "4i", 0, 0.5, 0.1627]], "relaxed_in": "r²SCAN", "before_relaxation": {"source": "a calculated one from the Alexandria database", "space_group": "P4/mmm", "cell": {"a": 3.559, "c": 10.692}, "sites": [["Mn", "2g", 0, 0, 0.3332], ["Fe", "1a", 0, 0, 0], ["Ni", "1c", 0.5, 0.5, 0], ["Ni", "2e", 0, 0.5, 0.5], ["Ni", "2h", 0.5, 0.5, 0.3318], ["Ni", "4i", 0, 0.5, 0.1635]]}}, "values": {"formation_energy_eV_per_atom": -0.188, "energy_above_hull_meV_per_atom": 0, "cohesive_energy_eV_per_atom": 4.6, "band_gap_eV": 0.0, "states_at_fermi_level_per_eV_per_atom": 0.41, "unenhanced_sommerfeld_coefficient_mJ_per_K2_per_mol_of_atoms": 0.98, "density_g_per_cm3": 8.69, "volume_Å3_per_atom": 11.05, "magnetic_order": "ferromagnetic", "kind_of_order_is_decided_in_this_method": true, "net_moment_μB_per_formula_unit": 16.44, "dimensions_of_bonding": 3, "is_polar": false, "nearest_neighbours_Å": {"Fe–Ni": 2.47, "Ni–Ni": 2.47, "Mn–Ni": 2.5}, "neighbours": {"Mn": "12 Ni (8 at 2.50 and 4 at 2.53 Å) [cuboctahedron]", "Fe": "12 Ni (8 at 2.47 and 4 at 2.50 Å) [cuboctahedron]", "Ni1": "8 Ni at 2.47 Å and 4 Fe at 2.50 Å [cuboctahedron]", "Ni2": "8 Ni (4 at 2.50 and 4 at 2.51 Å) and 4 Mn at 2.50 Å [cuboctahedron]", "Ni3": "4 Mn at 2.50 Å and 8 Ni at 2.51 Å [cuboctahedron]", "Ni4": "2 Fe at 2.47 Å, 8 Ni (2 at 2.47, 4 at 2.50 and 2 at 2.51 Å) and 2 Mn at 2.53 Å [cuboctahedron]"}, "shortest_distances_of_other_pairs_Å": {"Mn–Fe": 3.53, "Mn–Mn": 3.54, "Fe–Fe": 3.54}, "lowest_mixture_of_other_formulas": [{"formula": "Mn3FeNi12", "space_group": "P4/mmm", "share_of_atoms": 0.667, "formation_energy_eV_per_atom": -0.192, "structure_is_from": "Alexandria"}, {"formula": "MnFeNi6", "space_group": "P4/mmm", "share_of_atoms": 0.333, "formation_energy_eV_per_atom": -0.178, "structure_is_by_analogy": true}], "energy_above_that_mixture_meV_per_atom": 0}, "notes_on_the_results": {"notes": ["The formation energy is relative to antiferromagnetic δ-Mn (lower in r²SCAN than its usual form), ferromagnetic bcc Fe and ferromagnetic fcc Ni.", "The relaxed crystal is itself among the listed phases, one from Alexandria."]}, "run_times": {"relaxation_and_ground_state": ["The learned potential PET-OMat, first guess at the structure, which DFT may not use (12 atoms): 8 s on 4 vCPUs (Intel Xeon).", "r²SCAN single point, 4 runs (12 atoms, spin-polarised): from 10 s (100 k-points) to 18 s (256 k-points, light settings) on 4 vCPUs (Intel Xeon), summing to 62 s.", "r²SCAN single point, 13 runs (spin-polarised): from 10 s (24 atoms, 128 k-points, light settings) to 2.3 min (48 atoms, 64 k-points, light settings) on 16 vCPUs, summing to 8.8 min.", "r²SCAN relaxation, 2 runs (spin-polarised): 13 s (12 atoms, 288 k-points, 5 steps) and 75 s (24 atoms, 144 k-points, 7 steps) on 16 vCPUs (Intel Xeon).", "r²SCAN single point with band energies (12 atoms, 726 k-points, bands at 164 k-points, spin-polarised): 20 s on 16 vCPUs (AMD EPYC).", "Together these used 2.9 vCPU-hours."]}}